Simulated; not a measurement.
{"series": "Mo on Al's site in different crystals, at a charge of +3, as a scatterer of heat", "what_changes": "the host, in order of its own conductivity", "about": "These values are gathered from the members' own records, and the series may have further members that aren't given here. A pair of members is compared in the methods that have both. The methods disagree on it if two put it in opposite orders, each by more than any stated margin, and it's otherwise too close to tell if one is within that margin. Signs are counted likewise. A percentage is null where the mean size is within the margin. Agreement between methods doesn't show that they're right.", "quantities": [{"quantity": "the thermal resistivity that 1e20 defects per cm³ add at 300 K, in m K/kW", "methods_and_checks": ["Each value is from VASP's force constants in that method, our T-matrix for one defect, and phono3py's Boltzmann equation, with our own sum over the three lowest branches. HSE06 and PBEsol take part of their force constants from r²SCAN, so the three aren't independent. Scattering by free carriers is left out, and for dopants that give them the measured added resistivity is typically four times r²SCAN's. For other impurities r²SCAN's is typically off by a factor of 1.6, either way. Both missed our pass mark of 1.5. Defects nearly always lower the conductivity, so the tally of signs says little here."], "members": [{"member": "Al2O3", "r²SCAN": 12.9, "HSE06": 13.1, "PBEsol": 13.6}, {"member": "AlN", "r²SCAN": 5.72, "HSE06": 5.78, "PBEsol": 6.38}], "agreement": {"all methods": {"on_each_member's_sign": {"agree": 2, "disagree": 0}, "on_each_pair's_order": {"agree": 1, "disagree": 0}}, "HSE06 against r²SCAN": {"on_each_member's_sign": {"agree": 2, "disagree": 0}, "on_each_pair's_order": {"agree": 1, "disagree": 0}, "mean_difference": 0.13, "mean_absolute_difference_as_percent_of_the_mean_size": 1.4, "mean_absolute_difference_in_changes_between_members_as_percent_of_their_mean_size": 1.9}, "PBEsol against r²SCAN": {"on_each_member's_sign": {"agree": 2, "disagree": 0}, "on_each_pair's_order": {"agree": 1, "disagree": 0}, "mean_difference": 0.68, "mean_absolute_difference_as_percent_of_the_mean_size": 7.3, "mean_absolute_difference_in_changes_between_members_as_percent_of_their_mean_size": 0.6}}}, {"quantity": "the fall in the conductivity, as a mean over directions, at 300 K with 1e20 defects per cm³, in per cent", "methods_and_checks": ["Each value is from VASP's force constants in that method, our T-matrix for one defect, and phono3py's Boltzmann equation, with our own sum over the three lowest branches. HSE06 and PBEsol take part of their force constants from r²SCAN, so the three aren't independent. Scattering by free carriers is left out, and for dopants that give them the measured added resistivity is typically four times r²SCAN's. For other impurities r²SCAN's is typically off by a factor of 1.6, either way. Both missed our pass mark of 1.5. Defects nearly always lower the conductivity, so the tally of signs says little here."], "members": [{"member": "Al2O3", "r²SCAN": 33.4, "HSE06": 32.5, "PBEsol": 32.8}, {"member": "AlN", "r²SCAN": 66.0, "HSE06": 65.9, "PBEsol": 66.3}], "agreement": {"margin": 1.0, "all methods": {"on_each_member's_sign": {"agree": 2, "disagree": 0}, "on_each_pair's_order": {"agree": 1, "disagree": 0}}, "HSE06 against r²SCAN": {"on_each_member's_sign": {"agree": 2, "disagree": 0}, "on_each_pair's_order": {"agree": 1, "disagree": 0}, "mean_difference": -0.5, "mean_absolute_difference_as_percent_of_the_mean_size": 1.0, "mean_absolute_difference_in_changes_between_members_as_percent_of_their_mean_size": 2.5}, "PBEsol against r²SCAN": {"on_each_member's_sign": {"agree": 2, "disagree": 0}, "on_each_pair's_order": {"agree": 1, "disagree": 0}, "mean_difference": -0.15, "mean_absolute_difference_as_percent_of_the_mean_size": 0.9, "mean_absolute_difference_in_changes_between_members_as_percent_of_their_mean_size": 2.8}}}, {"quantity": "the guest's mean stiffness against being moved alone, as a change in per cent from that of the atom that it replaces", "methods_and_checks": ["Each value is from VASP's force constants in that method, our T-matrix for one defect, and phono3py's Boltzmann equation, with our own sum over the three lowest branches. HSE06 and PBEsol take part of their force constants from r²SCAN, so the three aren't independent. Scattering by free carriers is left out, and for dopants that give them the measured added resistivity is typically four times r²SCAN's. For other impurities r²SCAN's is typically off by a factor of 1.6, either way. Both missed our pass mark of 1.5."], "members": [{"member": "Al2O3", "r²SCAN": 90.0, "HSE06": 102.0, "PBEsol": 93.0}, {"member": "AlN", "r²SCAN": 97.0, "HSE06": 108.0, "PBEsol": 101.0}], "agreement": {"margin": 2.0, "all methods": {"on_each_member's_sign": {"agree": 2, "disagree": 0}, "on_each_pair's_order": {"agree": 1, "disagree": 0}}, "HSE06 against r²SCAN": {"on_each_member's_sign": {"agree": 2, "disagree": 0}, "on_each_pair's_order": {"agree": 1, "disagree": 0}, "mean_difference": 11.5, "mean_absolute_difference_as_percent_of_the_mean_size": 12.3, "mean_absolute_difference_in_changes_between_members_as_percent_of_their_mean_size": 14.3}, "PBEsol against r²SCAN": {"on_each_member's_sign": {"agree": 2, "disagree": 0}, "on_each_pair's_order": {"agree": 1, "disagree": 0}, "mean_difference": 3.5, "mean_absolute_difference_as_percent_of_the_mean_size": 3.7, "mean_absolute_difference_in_changes_between_members_as_percent_of_their_mean_size": 14.3}}}]}